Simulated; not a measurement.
{"material": "amorphous SiO₂/largely crystalline HfO₂ with an oxide layer of 75% Tb and 25% Sc", "family": "dipole layers between amorphous silica and largely crystalline hafnia", "design": {"dopant": "Sc", "codopant": "Tb", "share": 75}, "added_cations_1e14_per_cm2": {"Sc": 1.81, "Tb": 5.44}, "method": "Learned potentials made this structure. NEP89 quenched the two films, and PET-MAD relaxed them, and then, with every mass set to 25 u, melted the middle of the stack at 5000 K, held it at 3200 K for 4.5 ps, cooled it to 1400 K in 9 ps and then to 100 K, and relaxed it. r²SCAN in our DFT code at 500 eV (PAW, Γ point, dipole correction) then relaxed it for up to 12 steps, towards 0.12 eV/Å. Atoms tagged 0 stayed where the potentials put them, and those tagged 2 moved as one body. The undoped stacks' and crystalline oxides' values were calculated beforehand in our DFT code, with the same PAW files. A threshold shift is the vacuum step of a blank, which is the same stack with a layer of HfO₂, less this stack's. The learned potential is poor for open 4f shells, so it melted Y in place of Tb, and only the DFT relaxation tells the two apart. There Tb is trivalent, with its 4f electrons held in the core, so their levels are left out of the gap.", "check_against_measurements": "This method missed its check: for six elements, differences between mean shifts were 0.32 V off, where 0.25 was allowed and predicting no change gives 0.44. That supports a large change's direction, and not its size. The other quantities are unchecked. Measured with Sc alone, in other stacks: −0.05 V for a whole film of its oxide, with fixed charge taken out (Adachi et al., ECS Transactions 11(4), 157, 2007). No measured shift was compared for Tb.", "limits": "There is no silicon channel, gate metal or fixed charge, and the layer was put at the interface by hand. The potentials have no explicit long-range electrostatics. PET-MAD's energies favour large dipoles more than r²SCAN's do, so it probably exaggerates differences between layers. The slab's free faces can set its gap. The melt's height is fixed by an assumed volume for each oxide, which the added thickness mostly repeats.", "note": "This is one small glass. Its step scatters from glass to glass by 0.6 to 1.2 V, depending on the layer, so only the mean of many is a prediction. A state's shares are as our DFT code divides it among the atoms, and another division would give other shares.", "caution": "Some of these results are doubtful; see the notes after them.", "zero_of_the_shifts": "The blank only adds HfO₂ to HfO₂, which should shift nothing, yet its vacuum step lies 0.26 ± 0.05 V from that of the stack with no layer, for an unknown cause. So the zero of these shifts is unsure by about that much, and those from the blank were mostly more negative than the measured ones. This layer's mean shift is negative from the blank and positive from the stack with no layer, so the calculation doesn't show which way it moves a threshold.", "threshold_shift_of_all_cells_V": {"mean": -0.254, "standard_error": 0.078, "cells": 127, "mean_from_the_stack_with_no_layer": 0.014}, "r2SCAN": {"vacuum_step_hafnia_less_silica_eV": 0.071, "slab_gap_eV": 3.227, "highest_filled_state_shares": {"O": 0.95, "Si": 0.03, "Hf": 0.01, "Tb": 0.01, "Sc": 0.0}, "lowest_empty_state_shares": {"O": 0.62, "Si": 0.36, "Hf": 0.0, "Tb": 0.01, "Sc": 0.0}, "threshold_shift_V": -1.422, "largest_force_left_eV_per_angstrom": 0.108, "dopants": {"Sc": {"effective_coordination_number": 5.08, "oxygen_bond_angstrom": 2.108, "share_of_its_oxygens_on_Si": 0.36, "share_of_its_oxygens_on_Hf": 0.64}, "Tb": {"effective_coordination_number": 5.24, "oxygen_bond_angstrom": 2.271, "share_of_its_oxygens_on_Si": 0.41, "share_of_its_oxygens_on_Hf": 0.52}}, "Si_O_Si_bridges": 40, "oxygens_on_one_Si": 14, "O_O_bonds": 0}, "structure_from_the_learned_potentials": {"cell_angstrom": [10.5, 10.5, 29.0], "elements": "O O O O Si O O Si O Si O Si O O O O O Si Si O O Si Si Si O Si O O O Si O O O Si Si O O O Si O Si O O Si O Si O O Si O O O O O Si O O O O O O Si O Si Si O O O Si O O Si O O Hf O O O O O Hf O Hf Hf O O O Hf Hf O Hf Hf O O Hf Hf O O O O O O O O O Hf O O Hf Hf O O O O O O O Hf O O O Hf Hf Hf O Hf Hf O O O Hf O O O Hf O O O Hf O Hf O Hf O O Tb O O O O Sc Tb O O O Tb Tb O O Tb Tb O Sc O", "tags": "11101010110011101010101001111111010100000111000000000001100111001111000111221212221211212222211111112212122121221211212111211122221221122111212211111111111111111111", "positions_angstrom": [[4.862, 3.713, 10.646], [7.779, 8.174, 9.86], [10.082, 3.877, 10.732], [5.884, 2.443, 5.584], [9.922, 2.193, 10.754], [0.564, 1.267, 5.499], [7.794, 4.977, 11.568], [8.22, 1.629, 8.384], [8.956, 5.908, 9.27], [4.064, 5.147, 10.46], [4.979, 0.571, 7.349], [3.121, 4.092, 7.766], [7.065, 10.23, 11.666], [0.548, 9.222, 10.047], [9.554, 9.374, 14.88], [8.508, 2.124, 5.344], [3.004, 8.346, 9.647], [9.2, 8.319, 5.961], [1.579, 8.72, 9.026], [8.0, 7.351, 5.355], [5.628, 1.216, 9.692], [5.835, 0.018, 8.602], [7.576, 8.644, 11.48], [1.862, 1.843, 8.861], [3.276, 1.653, 5.715], [4.441, 7.734, 9.152], [8.519, 2.041, 9.906], [3.139, 4.928, 9.139], [1.73, 6.921, 13.603], [3.048, 6.076, 13.285], [8.944, 8.406, 12.288], [3.174, 5.532, 11.72], [7.012, 6.582, 7.632], [8.916, 4.936, 10.524], [3.934, 6.487, 6.254], [6.762, 7.809, 14.558], [9.583, 1.3, 7.581], [5.411, 6.386, 5.559], [4.66, 1.943, 6.534], [0.157, 7.94, 5.312], [6.974, 6.236, 6.031], [10.401, 0.91, 16.425], [3.115, 1.846, 9.892], [5.846, 7.115, 13.417], [1.915, 0.639, 7.769], [9.534, 1.0, 5.977], [1.792, 3.168, 7.898], [2.84, 7.321, 5.394], [8.152, 7.243, 8.592], [7.395, 0.229, 8.196], [2.162, 9.77, 5.508], [4.149, 7.168, 7.695], [7.429, 4.682, 5.712], [3.195, 5.057, 6.479], [1.643, 8.293, 5.891], [4.768, 1.4, 12.029], [4.945, 6.488, 10.052], [9.048, 9.944, 5.71], [7.467, 2.858, 7.626], [7.846, 0.282, 16.389], [4.22, 7.3, 13.503], [6.328, 0.883, 12.619], [4.41, 3.12, 7.623], [1.981, 0.748, 6.124], [4.583, 2.098, 10.553], [0.59, 1.696, 9.773], [5.41, 9.037, 9.05], [1.86, 10.008, 13.799], [7.337, 3.072, 6.018], [9.196, 7.953, 7.564], [1.437, 8.235, 7.488], [9.363, 10.186, 16.285], [2.163, 0.545, 17.861], [9.085, 2.79, 17.94], [2.208, 0.457, 23.26], [0.456, 6.856, 23.684], [2.03, 6.238, 19.108], [2.212, 9.704, 21.676], [2.149, 3.029, 17.924], [5.709, 9.711, 21.673], [9.207, 0.458, 23.258], [5.709, 7.184, 21.873], [9.202, 9.786, 19.61], [5.708, 0.461, 23.257], [0.324, 7.221, 16.127], [10.441, 5.024, 17.875], [5.708, 1.934, 21.867], [7.382, 4.168, 13.526], [7.459, 8.298, 22.156], [7.459, 4.416, 23.63], [5.708, 5.71, 23.261], [0.46, 3.044, 22.158], [3.96, 4.415, 23.633], [0.455, 3.372, 19.967], [7.352, 7.011, 18.479], [0.512, 1.873, 18.068], [9.168, 6.529, 19.331], [0.445, 8.518, 19.943], [5.793, 0.253, 13.998], [3.966, 0.468, 19.625], [0.458, 4.414, 23.63], [9.209, 7.179, 21.864], [6.869, 3.783, 15.442], [7.462, 6.858, 23.683], [7.47, 8.498, 19.995], [7.459, 3.048, 22.156], [2.208, 7.176, 21.87], [8.172, 6.84, 16.621], [3.957, 8.296, 22.16], [9.172, 4.412, 19.475], [7.459, 9.666, 23.631], [0.457, 9.663, 23.627], [7.464, 3.326, 20.099], [2.208, 1.927, 21.869], [0.248, 0.587, 19.561], [3.934, 8.471, 19.939], [3.956, 6.856, 23.688], [5.708, 4.292, 19.46], [9.21, 1.93, 21.869], [6.357, 7.715, 11.994], [3.951, 3.287, 20.075], [2.294, 4.313, 19.438], [3.958, 3.047, 22.158], [3.892, 6.997, 18.275], [7.531, 0.456, 19.371], [2.225, 9.741, 19.413], [2.208, 5.707, 23.262], [5.708, 4.462, 21.675], [3.958, 1.607, 23.684], [3.96, 9.665, 23.633], [3.896, 1.694, 17.834], [7.457, 1.608, 23.682], [9.206, 9.707, 21.673], [5.632, 2.916, 17.97], [5.658, 9.816, 19.432], [9.209, 4.456, 21.672], [0.458, 1.605, 23.688], [3.991, 4.912, 18.159], [0.373, 7.072, 18.13], [5.793, 8.367, 17.918], [9.208, 5.71, 23.256], [3.957, 6.782, 16.328], [0.459, 8.293, 22.155], [2.211, 4.456, 21.677], [8.887, 5.279, 14.322], [0.075, 9.857, 12.675], [3.896, 9.724, 15.643], [5.646, 6.303, 19.36], [7.135, 2.272, 12.781], [3.887, 2.268, 15.894], [9.072, 7.328, 14.903], [5.986, 9.463, 15.872], [2.202, 8.359, 17.866], [3.331, 4.809, 14.237], [5.955, 5.489, 13.508], [8.701, 4.624, 16.425], [2.335, 8.193, 15.346], [5.54, 0.419, 17.648], [10.025, 1.396, 12.106], [4.602, 4.484, 15.884], [3.572, 0.773, 14.287], [7.449, 4.949, 18.255], [7.244, 1.689, 17.822], [9.49, 9.177, 17.655]]}, "structure_after_r2SCAN": {"cell_angstrom": [10.5, 10.5, 29.0], "elements": "O O O O Si O O Si O Si O Si O O O O O Si Si O O Si Si Si O Si O O O Si O O O Si Si O O O Si O Si O O Si O Si O O Si O O O O O Si O O O O O O Si O Si Si O O O Si O O Si O O Hf O O O O O Hf O Hf Hf O O O Hf Hf O Hf Hf O O Hf Hf O O O O O O O O O Hf O O Hf Hf O O O O O O O Hf O O O Hf Hf Hf O Hf Hf O O O Hf O O O Hf O O O Hf O Hf O Hf O O Tb O O O O Sc Tb O O O Tb Tb O O Tb Tb O Sc O", "tags": "11101010110011101010101001111111010100000111000000000001100111001111000111221212221211212222211111112212122121221211212111211122221221122111212211111111111111111111", "positions_angstrom": [[4.823, 3.702, 10.635], [7.698, 8.162, 9.821], [10.086, 3.89, 10.728], [5.884, 2.443, 5.584], [9.918, 2.207, 10.753], [0.564, 1.267, 5.499], [7.606, 4.852, 11.18], [8.22, 1.629, 8.384], [9.066, 5.97, 9.222], [4.038, 5.139, 10.436], [4.979, 0.571, 7.349], [3.121, 4.092, 7.766], [7.119, 10.243, 11.566], [0.468, 9.143, 10.036], [9.245, 9.282, 14.607], [8.508, 2.124, 5.344], [2.966, 8.322, 9.655], [9.2, 8.319, 5.961], [1.536, 8.662, 9.042], [8.0, 7.351, 5.355], [5.654, 1.253, 9.653], [5.835, 0.018, 8.602], [7.406, 8.606, 11.424], [1.862, 1.843, 8.861], [3.276, 1.653, 5.715], [4.416, 7.731, 9.162], [8.53, 2.054, 9.889], [3.145, 4.946, 9.094], [1.408, 6.791, 13.347], [2.753, 5.978, 13.082], [8.692, 8.148, 12.274], [2.945, 5.505, 11.519], [7.012, 6.582, 7.632], [8.922, 4.92, 10.406], [3.934, 6.487, 6.254], [6.454, 7.619, 14.316], [9.583, 1.3, 7.581], [5.411, 6.386, 5.559], [4.66, 1.943, 6.534], [0.157, 7.94, 5.312], [6.974, 6.236, 6.031], [10.223, 0.723, 16.12], [3.121, 1.822, 9.855], [5.506, 7.094, 13.128], [1.915, 0.639, 7.769], [9.534, 1.0, 5.977], [1.792, 3.168, 7.898], [2.84, 7.321, 5.394], [8.152, 7.243, 8.592], [7.395, 0.229, 8.196], [2.162, 9.77, 5.508], [4.149, 7.168, 7.695], [7.429, 4.682, 5.712], [3.195, 5.057, 6.479], [1.643, 8.293, 5.891], [4.705, 1.328, 11.937], [4.922, 6.468, 10.032], [9.048, 9.944, 5.71], [7.467, 2.858, 7.626], [7.641, 0.214, 16.206], [3.886, 7.247, 13.317], [6.278, 0.838, 12.505], [4.41, 3.12, 7.623], [1.981, 0.748, 6.124], [4.575, 2.096, 10.505], [0.598, 1.701, 9.783], [5.358, 9.055, 9.042], [1.659, 9.869, 13.6], [7.337, 3.072, 6.018], [9.196, 7.953, 7.564], [1.437, 8.235, 7.488], [9.12, 10.063, 16.028], [1.928, 0.411, 17.602], [8.836, 2.628, 17.574], [1.934, 0.215, 22.896], [0.182, 6.613, 23.321], [1.72, 6.059, 18.748], [1.938, 9.461, 21.312], [1.883, 2.899, 17.574], [5.435, 9.469, 21.309], [8.933, 0.216, 22.894], [5.435, 6.942, 21.51], [8.939, 9.6, 19.286], [5.434, 0.218, 22.893], [0.046, 7.097, 15.77], [10.158, 4.861, 17.504], [5.434, 1.692, 21.503], [7.043, 4.198, 13.152], [7.186, 8.055, 21.792], [7.185, 4.173, 23.266], [5.434, 5.468, 22.897], [0.186, 2.801, 21.794], [3.686, 4.172, 23.269], [0.181, 3.164, 19.595], [7.092, 6.826, 18.127], [0.273, 1.717, 17.755], [8.897, 6.318, 19.001], [0.166, 8.302, 19.59], [5.724, 0.178, 13.845], [3.696, 0.233, 19.355], [0.184, 4.171, 23.266], [8.935, 6.937, 21.5], [6.446, 3.895, 15.035], [7.188, 6.615, 23.319], [7.215, 8.272, 19.644], [7.185, 2.805, 21.792], [1.934, 6.934, 21.506], [7.942, 6.682, 16.291], [3.683, 8.053, 21.796], [8.903, 4.223, 19.109], [7.185, 9.423, 23.267], [0.183, 9.42, 23.263], [7.187, 3.065, 19.696], [1.935, 1.684, 21.505], [-0.03, 0.392, 19.22], [3.654, 8.25, 19.602], [3.682, 6.614, 23.324], [5.442, 4.123, 19.123], [8.936, 1.687, 21.505], [5.988, 7.953, 11.815], [3.678, 2.992, 19.664], [2.013, 4.145, 19.108], [3.684, 2.804, 21.794], [3.608, 6.824, 17.977], [7.27, 0.245, 19.142], [1.939, 9.547, 19.086], [1.934, 5.464, 22.898], [5.434, 4.22, 21.311], [3.684, 1.364, 23.32], [3.686, 9.422, 23.27], [3.652, 1.552, 17.677], [7.183, 1.366, 23.318], [8.932, 9.464, 21.309], [5.38, 2.813, 17.583], [5.402, 9.605, 19.13], [8.935, 4.214, 21.308], [0.184, 1.362, 23.324], [3.708, 4.756, 17.928], [0.07, 6.903, 17.767], [5.533, 8.188, 17.604], [8.934, 5.467, 22.892], [3.66, 6.588, 16.05], [0.185, 8.05, 21.792], [1.937, 4.213, 21.313], [8.594, 5.184, 13.929], [-0.132, 9.758, 12.532], [3.742, 9.576, 15.373], [5.395, 6.122, 19.022], [7.052, 2.241, 12.593], [3.612, 2.076, 15.677], [8.847, 7.217, 14.536], [5.833, 9.335, 15.644], [1.925, 8.202, 17.52], [3.061, 4.68, 13.968], [5.635, 5.509, 12.829], [8.418, 4.479, 16.048], [2.119, 8.081, 15.092], [5.305, 0.296, 17.435], [9.984, 1.38, 12.083], [4.267, 4.261, 15.686], [3.407, 0.65, 14.053], [7.182, 4.769, 17.915], [7.002, 1.574, 17.679], [9.231, 8.985, 17.334]]}, "notes_on_the_results": {"known_limit": "Where our DFT code holds a lanthanide's 4f shell in the core, it uses pslibrary's PAW files with an added f projector. That projector was set by agreement with VASP, so a repeat in VASP isn't wholly independent. "}, "run_times": ["melt and quench of 2 cells with the learned potential PET-MAD, 64 runs (164 atoms): 1,965 to 4,419 s each on 4 vCPUs (AMD EPYC, Intel Xeon).", "r²SCAN relaxation in our DFT code, 128 runs (164 atoms): 109 to 863 s each on 16 vCPUs (AMD EPYC, Intel Xeon).", "HSE06 single point in our DFT code, 4 runs (164 atoms): 542 to 845 s each on 16 vCPUs (AMD EPYC, Intel Xeon)."]}